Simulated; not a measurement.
{"formula": "YRu4P12", "space_group": "Im-3", "property": "core-level binding energy in X-ray photoemission", "of": {"line": "Ru 3d5/2"}, "method": {"name": "HSE06 without the valence electrons' spin–orbit coupling, with a core electron lifted to the Fermi level on one atom in a supercell of 34 atoms, and the valence electrons relaxed (ΔSCF)", "program": "dft", "known_error": "In our tests without moments, this calculation in HSE06 put 15 measured lines of elements past Ti too low by 0.4 to 2.8 eV, so only differences between one element's crystals should be set against measurements."}, "notes": ["The energies are the calculation's own, with no measured line to set their scale. In the supercell, the DFT code's search for a lower state of the electrons was off. Satellites, vibrations and surfaces are left out."], "structure": {"cell": {"a": 8.051}, "sites": [["Y", "2a", 0, 0, 0], ["Ru", "8c", 0.25, 0.25, 0.25], ["P", "24g", 0, 0.1426, 0.357]], "relaxed_in": "r²SCAN", "starting_structure": "a calculated one from the Materials Cloud three-dimensional crystals database, as copied in the data set Massive Atomic Diversity"}, "values": {"binding_energy_from_the_fermi_level_eV": 277.76, "counted_from": "the Fermi level"}, "ground_state": {"method": "r²SCAN", "program": "dft", "energy_above_hull_meV_per_atom": 50, "magnetic_order": "none"}, "notes_on_the_results": {"notes": ["The same calculation in plain r²SCAN gives 279.80 eV. Part of that difference is the core's own, and alike in all of the element's crystals."]}, "run_times": {"this_property": ["HSE06 single point (17 atoms, 108 k-points): 35 s on 16 vCPUs (AMD EPYC).", "HSE06 ΔSCF core-level binding energy from a ground state and a spin-polarised core-hole run (34 atoms, 54 k-points): 11 min on 32 vCPUs (AMD EPYC).", "r²SCAN single point (17 atoms, 108 k-points): 8 s on 4 vCPUs (AMD EPYC).", "r²SCAN ΔSCF core-level binding energy from a ground state and a spin-polarised core-hole run (34 atoms, 54 k-points): 39 s on 16 vCPUs (AMD EPYC).", "Together these used 6.2 vCPU-hours."]}}